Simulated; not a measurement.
{"formula": "K6OI2Cl2", "space_group": "C2/m", "property": "spin–orbit splittings at the band edges", "method": {"name": "r²SCAN with spin–orbit coupling", "program": "dft", "known_error": "In our tests on 11 semiconductors with no atom heavier than tellurium, r²SCAN's split-off energies were typically 5% under the measured ones (in Carrier and Wei, arXiv:cond-mat/0403409), while its gaps are usually too narrow, and its spin splittings have had only one test against measurement (Sakano et al., arXiv:1205.3005)."}, "notes": ["The bands, and so the gap, were made self-consistent with spin–orbit coupling, with no atom moved.", "The crystal has an inversion, which with time reversal keeps every level twofold, so no band's spins are split.", "Coordinates of k are in the reciprocal axes of the conventional cell.", "The remaining notes are on the crystal's structure and ground state.", "The gap in r²SCAN+rVV10 is typically 20 to 30% too narrow, by our tests."], "structure": {"cell": {"a": 7.857, "b": 12.912, "c": 8.231, "beta": 109.09}, "sites": [["K", "4i", 0.2069, 0, 0.8091], ["K", "8j", 0.2064, 0.1485, 0.1884], ["O", "2a", 0, 0, 0], ["I", "4h", 0, 0.1825, 0.5], ["Cl", "4g", 0, 0.3405, 0]], "relaxed_in": "r²SCAN+rVV10", "starting_structure": "a calculated one from the Alexandria database"}, "values": {"r²SCAN_gap_without_the_coupling_eV": 2.23, "r²SCAN_gap_with_the_coupling_eV": 2.23, "valence_top_at": "zone-boundary point k = (0, 1, 0)", "conduction_bottom_at": "Γ", "valence_spin_splitting_meV": 0, "valence_spin_splitting_coefficient_α_eV_Å": 0, "conduction_spin_splitting_meV": 0, "conduction_spin_splitting_coefficient_α_eV_Å": 0}, "ground_state": {"method": "r²SCAN+rVV10", "program": "dft", "energy_above_hull_meV_per_atom": 63, "magnetic_order": "none"}, "notes_on_the_results": {"notes": ["Without the coupling, the valence edge at the zone-boundary point k = (0, 1, 0) has three levels within 79 meV. With it, the second pair of levels there lies 61 meV lower than the first, and the third 84 meV lower. The closest fit to one threefold level has a split-off energy of 23 meV. That doesn't count as a value, since unrelated levels can fit so small an energy by chance.", "Without the coupling, the conduction edge isn't a threefold level that lies clear of the other bands, so it gets no split-off energy."]}, "run_times": {"this_property": ["r²SCAN single point, 2 runs (11 atoms): 7 s (3×3×3 k-mesh) and 24 s (100 k-points) on 4 vCPUs (Intel Xeon).", "r²SCAN single point with band energies (11 atoms, 3×3×3 k-mesh, bands at 73 k-points): 11 s on 16 vCPUs (Intel Xeon).", "r²SCAN single point with band energies (11 atoms, 3×3×3 k-mesh, bands at 25 k-points): 22 s on 4 vCPUs (Intel Xeon).", "r²SCAN+SOC single point with band energies (11 atoms, 3×3×3 k-mesh, with a search for the band edges over many further k-points): 16 s on 16 vCPUs (Intel Xeon).", "Together these used 11 vCPU-minutes."]}}